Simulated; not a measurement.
{"formula": "Al4GeO8", "space_group": "C2/m", "property": "point defect", "of": {"defect": "interstitial H"}, "method": {"name": "HSE06 supercell at one k-point, with the atoms held where r²SCAN left them after a search in PBEsol, and corrected for its size", "program": "VASP 6.6.1, with our DFT code for the band gap and the permittivities, and pydefect 0.10.1 for the correction", "known_error": "Hydrogen's levels were 0.09 eV from measured ones on average in eight semiconductors, though in wide gaps it came out deep where a shallow state is also seen."}, "notes": ["Charges from +1 to −1 were calculated, in a supercell of 104 atoms whose images lie 10.8 Å apart. There, at one mean-value k-point, away from Γ, VASP relaxed eleven defect structures with PBEsol, and then, with r²SCAN, the best at each charge that the defect held. A relaxation stops, often at its first step in the second functional, once it is predicted to gain under 4 meV more in the first or 8 meV in the second, and that gain is counted. One that runs out of steps may have up to 50 meV left. The size correction (after Kumagai and Oba) uses a static permittivity of 7.5 to 9.0 by axis.", "Only its likeliest places were calculated, so a lower one may have been missed. Only the nearest neighbours are listed, so longer bonds may be left out.", "The remaining notes are on the crystal's structure and ground state.", "The gap in r²SCAN is typically 20 to 30% too narrow, by our tests."], "caution": "Some of these results are doubtful; see the notes after them.", "structure": {"cell": {"a": 11.731, "b": 2.911, "c": 9.144, "beta": 124.61}, "sites": [["Al", "4i", 0.2396, 0, 0.6357], ["Al", "4i", 0.4622, 0, 0.2856], ["Ge", "2a", 0, 0, 0], ["O", "4i", 0.1072, 0, 0.69], ["O", "4i", 0.1651, 0, 0.2205], ["O", "4i", 0.3557, 0, 0.5403], ["O", "4i", 0.4386, 0, 0.0773]], "relaxed_in": "r²SCAN", "starting_structure": "a calculated one, made by putting other elements into a structure from the Materials Project or the Crystallography Open Database and relaxing it with the learned potential PET-OMat"}, "values": {"host_band_gap_eV": 5.95, "stable_charges": [1, -1], "transition_levels": [{"charges": "+1/-1", "above_valence_band_eV": 4.5, "below_conduction_band_eV": 1.44}]}, "ground_state": {"method": "r²SCAN", "program": "our DFT code", "energy_above_hull_meV_per_atom": 16, "magnetic_order": "none"}, "notes_on_the_results": {"notes": ["VASP then ran HSE06 on four of the defect's structures and on the perfect cell, with the atoms held. Those are the states that were stable in r²SCAN or might become so, and the hybrid hasn't tested any other charge. The valence-band top is the perfect cell's highest level, moved by r²SCAN's step from its k-point to the true top, and the gap of 5.9 eV is HSE06's by our DFT code.", "As the Fermi level rises through the gap, the defect's charge goes from +1 to −1. (+1/−1) lies 4.50 eV above the valence-band top and 1.44 eV below the conduction-band bottom. It takes more than one electron at once (negative U), and there the charge 0 lies 0.91 eV higher.", "Counting from the valence-band top, the study from r²SCAN's energies, in the same gap, has (+1/−1) at 4.48 eV.", "At a charge of +1, it has 1 O at 0.99 Å. At a charge of −1, it has 1 Al at 1.51 Å, and one Al atom has moved 1.2 Å towards it.", "HSE06 often makes so wide a gap too narrow, by a few tenths of an eV or, in the widest, by over 2 eV, so levels may lie further from one edge or both than is given, and one just inside the true gap may be missed."]}, "run_times": {"this_property": ["Our DFT code, r²SCAN single point (13 atoms, 80 k-points): 5 s on 4 vCPUs (Intel Xeon).", "Our DFT code, HSE06 single point with band energies (13 atoms, 48 k-points, bands at 1 k-point): 23 s on 16 vCPUs (Intel Xeon).", "Our DFT code, r²SCAN single point with band energies (13 atoms, 144 k-points, bands at 4 k-points): 9 s on 4 vCPUs (Intel Xeon Platinum 8488C).", "Our DFT code, r²SCAN DFPT Γ-point phonons, permittivity and Born charges with their ground state (13 atoms, 80 k-points, further k-points of its own for the field's response): 13 s on 16 vCPUs (AMD EPYC).", "pydefect, finite-size charge corrections, 17 runs: 2 to 3 s each on 4 vCPUs (AMD EPYC), summing to 38 s.", "Its runs, timed or not, include those on the perfect crystal, and the semilocal search for the defect's structures."]}}